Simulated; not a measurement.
{"formula": "Sr2MnO4", "space_group": "P2_1/c", "property": "band gap and magnetic moments under pressure", "method": {"name": "r²SCAN+U (U = 1.7 eV on Mn), from cells of slightly less and more volume with the shape and atoms relaxed, at 0 K", "program": "dft", "known_error": "In our tests of r²SCAN on nine mostly stiff crystals without moments, the gap's dE/d ln V was on average 1.0 eV from the measured one and its dE/dP 7 meV per GPa, though a soft crystal's error per GPa can be many times that, and those tests say nothing of a magnet's slopes."}, "notes": ["The remaining notes are on the crystal's structure and ground state.", "In our tests on oxides, the gap in r²SCAN with a U missed measured ones by 0.5 eV on average, and was about as often too wide as too narrow.", "r²SCAN+U can choose the wrong magnetic order, or give one to a crystal that really has none."], "caution": "Some of these results are doubtful; see the notes after them.", "structure": {"cell": {"a": 5.735, "b": 7.336, "c": 10.97, "beta": 116}, "sites": [["Sr", "4e", 0.0174, 0.0116, 0.3027], ["Sr", "4e", 0.298, 0.6469, 0.5729], ["Mn", "4e", 0.3487, 0.2153, 0.5813], ["O", "4e", 0.1392, 0.1702, 0.1336], ["O", "4e", 0.2539, 0.1565, 0.9247], ["O", "4e", 0.2941, 0.521, 0.0741], ["O", "4e", 0.3186, 0.7675, 0.3051]], "relaxed_in": "r²SCAN+U (U = 1.7 eV on Mn)", "starting_structure": "a guess, made by putting other elements into a known structure and scaling its cell"}, "values": {"gap_slope_with_pressure_meV_per_GPa": 9.5, "gap_slope_with_log_volume_eV": -0.75, "least_direct_gap_slope_with_log_volume_eV": -0.93, "log_moment_slope_with_log_volume": 0.16, "hydrostatic_bulk_modulus_GPa": 78.9}, "measured": ["Measured on Sr2MnO4 (layered perovskite, I4/mmm): bulk modulus 129 GPa (quoted from earlier high-pressure experiment)."], "ground_state": {"method": "r²SCAN+U", "program": "dft", "energy_above_hull_meV_per_atom": 163, "band_gap_eV": 1.08, "magnetic_order": "antiferromagnetic"}, "notes_on_the_results": {"notes": ["With 2% less and more volume (steps of 0.02 in ln V), and the shape and atoms relaxed, in the same magnetic order, the pressure changes by +1.65 and −1.51 GPa, which is a bulk modulus of 78.9 GPa. Each 1% of volume changes a by 0.42%, b by 0.20% and c by 0.31%, and the angles too.", "The r²SCAN+U gap changes by +17 meV when squeezed and by −13 meV when stretched, so dE/d ln V is −0.75 eV and dE/dP is 9.5 meV per GPa.", "The least direct gap changes by +21 meV when squeezed and by −16 meV when stretched, so its dE/d ln V is −0.93 eV and its dE/dP is 11.8 meV per GPa.", "The integral of the spin density's size, which is 0.47 μB per atom, changes by −0.31% when squeezed and by +0.33% when stretched, so d ln m/d ln V is 0.16.", "A slope of under 1 eV in the volume is within the method's error, so even its sign is unsure.", "The remaining notes are on the crystal's structure and ground state.", "The crystal's relaxation moved far from the starting structure.", "The crystal lies 163 meV per atom above another structure of this formula, a measured one (COD 1008125) in space group I4/mmm."]}, "run_times": {"this_property": ["r²SCAN+U relaxation in a fixed cell, 9 runs (28 atoms, 90 k-points, spin-polarised): from 2.6 min (5 steps) to 7.8 min (8 steps) on 16 vCPUs (Intel Xeon), summing to 42 min.", "r²SCAN+U single point with band energies, 3 runs (28 atoms, 90 k-points, spin-polarised): from 99 s to 2.1 min (both of those: bands at 36 k-points) on 16 vCPUs (Intel Xeon), summing to 5.5 min.", "Together these used 13 vCPU-hours."]}}